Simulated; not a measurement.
{"formula": "MgCd2Se2S", "space_group": "Cmc2_1", "property": "point defect", "of": {"defect": "N on S's site"}, "method": {"name": "HSE06 supercell at one k-point, with the atoms held where r²SCAN+rVV10 left them after a search in PBEsol, and corrected for its size", "program": "VASP 6.6.1, with our DFT code for the band gap and the permittivities, and pydefect 0.10.1 for the correction", "known_error": "Only two deep acceptors' levels were checked, which were 0.06 and 0.13 eV deeper than measured; it binds localised holes less deeply than our study in r²SCAN, by up to 2 eV in the widest gaps."}, "notes": ["Charges from +1 to −1 were calculated, in a supercell of 48 atoms whose images lie 10.0 Å apart. There, at one mean-value k-point, away from Γ, VASP relaxed nine defect structures with PBEsol, and then, with r²SCAN+rVV10, the best at each charge that the defect held. A relaxation stops, often at its first step in the second functional, once it is predicted to gain under 4 meV more in the first or 8 meV in the second, and that gain is counted. One that runs out of steps may have up to 50 meV left. The size correction (after Kumagai and Oba) uses a static permittivity of 8.1 to 8.7 by axis.", "Only the nearest neighbours are listed, so longer bonds may be left out.", "The remaining notes are on the crystal's structure and ground state.", "The gap in r²SCAN+rVV10 is typically 20 to 30% too narrow, by our tests."], "caution": "Some of these results are doubtful; see the notes after them.", "structure": {"cell": {"a": 12.679, "b": 7.286, "c": 6.844}, "sites": [["Mg", "4a", 0, 0.153, 0], ["Cd", "8b", 0.1608, 0.3266, 0.4818], ["Se", "8b", 0.1607, 0.327, 0.869], ["S", "4a", 0, 0.1538, 0.3571]], "relaxed_in": "r²SCAN+rVV10", "starting_structure": "a calculated one from the Alexandria database"}, "values": {"host_band_gap_eV": 2.46, "stable_charges": [0, -1], "further_charges_may_be_stable": true, "transition_levels": [{"charges": "0/-1", "above_valence_band_eV": 0.44, "below_conduction_band_eV": 2.03}]}, "ground_state": {"method": "r²SCAN+rVV10", "program": "our DFT code", "energy_above_hull_meV_per_atom": 42, "magnetic_order": "none"}, "notes_on_the_results": {"notes": ["VASP then ran HSE06 on three of the defect's structures and on the perfect cell, with the atoms held. Those are the states that were stable in r²SCAN or might become so, and the hybrid hasn't tested any other charge. The valence-band top is the perfect cell's highest level, moved by r²SCAN's step from its k-point to the true top, and the gap of 2.5 eV is HSE06's by our DFT code.", "As the Fermi level rises through the gap, the defect's charge goes from 0 to −1. (0/−1) lies 0.44 eV above the valence-band top and 2.03 eV below the conduction-band bottom. No positive state was found to be stable in the gap (but no starting structure put a second hole into the first one's distortion).", "Counting from the valence-band top, the study from r²SCAN+rVV10's energies, in the same gap, has (0/−1) at 0.60 eV. That study's energy at a charge of 0 isn't plain r²SCAN's, whose self-interaction tends to spread a carrier. The trapped hole's energy is taken from its orbital, as calculated in the same structure without that carrier.", "At a charge of −1, it has 2 Mg at 2.00 Å and 2 Cd at 2.18 Å, where S had 2 Mg at 2.44 Å and 2 Cd at 2.54 Å. At a charge of 0, with one unpaired electron and 61% of the atoms' spin on one N, it has 2 Mg at 2.07 Å and 2 Cd at 2.21 to 2.24 Å, where S had 2 Mg at 2.44 Å and 2 Cd at 2.54 Å.", "With self-interaction taken out, the study in r²SCAN traps a hole 0.60 eV from the valence-band top, at a charge of 0. Methods can differ by half an eV or more on such a carrier, even on one structure.", "HSE06 often makes so wide a gap too narrow, by a few tenths of an eV or, in the widest, by over 2 eV, so levels may lie further from one edge or both than is given, and one just inside the true gap may be missed."]}, "run_times": {"this_property": ["Our DFT code, r²SCAN single point, 2 runs (12 atoms): 14 s (36 k-points) and 30 s (120 k-points) on 4 vCPUs (AMD EPYC).", "Our DFT code, r²SCAN single point with band energies, 2 runs (12 atoms, 36 k-points): 13 s (bands at 4 k-points) and 38 s (bands at 55 k-points) on 4 vCPUs (AMD EPYC).", "Our DFT code, HSE06 single point with band energies (12 atoms, 36 k-points, bands at 1 k-point): 86 s on 16 vCPUs (AMD EPYC).", "Our DFT code, r²SCAN single point with band energies (12 atoms, 64 k-points, bands at 4 k-points): 12 s on 4 vCPUs (AMD EPYC 9R45).", "Our DFT code, r²SCAN DFPT Γ-point phonons, permittivity and Born charges with their ground state (12 atoms, 60 k-points, 5×5×5 k-mesh for the density and further k-points of its own for the field's response): 7.2 min on 4 vCPUs (Intel Xeon 6975P-C).", "pydefect, finite-size charge corrections, 15 runs: 2 to 4 s each on 4 vCPUs (AMD EPYC), summing to 42 s.", "Its runs, timed or not, include those on the perfect crystal, and the semilocal search for the defect's structures."]}}